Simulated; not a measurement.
{"guest": "H", "face": "C49-TiSi₂(021)", "about": "H in place of Ti, from the face inwards. That bears on whether it gathers at the face of a growing film of TiSi2, or is buried in it. The face was cut from the crystal with a = 3.54, b = 13.59, c = 3.57 Å, with Si outermost. By rev-vdW-DF2's static energies this ending would take up more Si even at the film's Si-poor limit, so the real face would probably be partly covered.", "method": "Plane-wave PAW DFT in VASP 6.6.1, with its usual datasets at 450 eV. rev-vdW-DF2 made the structures, from the proposals of the learned potential PET-MAD. RPBE, BEEF-vdW and r²SCAN+rVV10 are single points on those, with all lengths scaled to each one's own lattice. The face is an ideal one, in a small cell with no other defect, and energies are electronic unless they say otherwise. The slab is Ti24Si48, 11.8 Å thick with its lowest 24 atoms held, in a cell of 0.81 nm² by 25.3 Å. Its k-mesh is 2×2 shifted for structures and 4×4 shifted for energies, which are extrapolated from a Gaussian smearing of 0.2 eV, and have a dipole correction. The slab's runs have no spin, and each state was tested for a magnet from one start in rev-vdW-DF2. Against rev-vdW-DF2's, lengths are +0.8% in RPBE, -0.1% in BEEF-vdW, -0.4% in r²SCAN+rVV10. The guest is counted from ½ H2, in the gas, and the atom that it replaces from solid Ti, which needn't be in equilibrium with this compound.", "search": "One Ti atom was replaced in each of 4 of its planes. At each site, PET-MAD relaxed 32 starts up to 1.5 Å off the site, and DFT the lowest one or two that stayed within 2.4 Å of it and left the other atoms on theirs. Any structure in which whole planes of the film had slid was set aside, even if lower, since these values are for the unfaulted film. The guest may be lower between the atoms, on top of the face, or where a neighbour has filled the site, none of which is sought here, and nor is any barrier.", "known_errors": ["Our check against measurements, mostly quoted ones, had only lone atoms in pure metals, with no halogen and only two on a lattice site. It added the interstitials' zero-point energies. For the deepest H's energy against the enthalpy of solution in the bulk, in 14 cases (H), rev-vdW-DF2 was off by a mean 0.11 eV (24% of their mean size), and by 21% in the changes between them, which met our mark. The first figure is 42% in RPBE, 52% in BEEF-vdW and 23% in r²SCAN+rVV10. For the face's state against the deepest, beside the enthalpy of segregation, in 15 cases (C, S, Si and H), rev-vdW-DF2 was off by a mean 0.29 eV (23% of their mean size), and by 56% in the changes between them, which missed our mark. The first figure is 25% in RPBE, 25% in BEEF-vdW and 30% in r²SCAN+rVV10. Those on a lattice site were off by 0.70 eV (50%) and 0.75 eV (79%), against measurements that we had marked beforehand as weak.", "In random samples, the differences between a case's states and tops moved by a mean 0.01 eV (1% of their mean size) and at most 0.10 eV, in 174 cases, with two more k-points each way in rev-vdW-DF2. Lone atoms' formation energies then moved by a mean 0.01 eV (1% of their mean size) and at most 0.14 eV, in 171 cases. The Bader charges' grid wasn't tested.", "Our DFT code, a second code with its own datasets, differed on the energies between states and tops by a mean 0.02 eV (1% of their mean size) and at most 0.14 eV, in 122 cases, and in r²SCAN+rVV10 by a mean 0.02 eV (1% of their mean size) and at most 0.15 eV, in 122 cases. It didn't repeat the formation energies.", "On lattice sites, a larger slab moved those differences in rev-vdW-DF2 by a mean 0.11 eV (13% of their mean size) and at most 0.53 eV, in 18 cases, and the formation energies by a mean 0.09 eV (5% of their mean size) and at most 0.59 eV, in 20 cases.", "Between the atoms, a larger slab moved those differences in rev-vdW-DF2 by a mean 0.08 eV (4% of their mean size) and at most 0.37 eV, in 9 cases, and the formation energies by a mean 0.05 eV (4% of their mean size) and at most 0.20 eV, in 9 cases.", "With three times the starts, on the same potential, 1 of 119 states and 1 of 15 tops were new or over 0.05 eV lower."], "sites": [{"site_under_the_outermost_atoms_Å": 1.0, "the_guest_lies": "at the side of the vacancy, whose own cost these energies include", "formation_energy_eV": {"rev-vdW-DF2": 2.94, "RPBE": 3.0, "BEEF-vdW": 3.1, "r²SCAN+rVV10": 3.23, "range": "0.29 eV, 9% of their mean size", "signs": "agree"}, "energy_over_that_at_4.5_Å_eV": {"rev-vdW-DF2": -0.75, "RPBE": -0.7, "BEEF-vdW": -0.83, "r²SCAN+rVV10": -0.72, "range": "0.13 eV, 17% of their mean size", "signs": "agree"}, "in_rev-vdW-DF2": {"move_off_the_site_Å": 2.28, "height_over_the_clean_face's_outermost_atoms_Å": 0.2, "nearest_neighbours_Å": {"Si": [1.77, 1.96], "Ti": [1.95]}, "bader_charge_e": -0.44, "largest_move_of_a_film_atom_Å": 0.16, "it_and_its_neighbours_Å": "H 0.00 0.00 0.20; Si 0.78 1.58 0.03; Ti 0.98 -0.81 -1.28; Si -1.32 -1.44 0.03"}}, {"site_under_the_outermost_atoms_Å": 1.3, "the_guest_lies": "at the side of the vacancy, whose own cost these energies include", "formation_energy_eV": {"rev-vdW-DF2": 2.9, "RPBE": 2.93, "BEEF-vdW": 3.05, "r²SCAN+rVV10": 3.12, "range": "0.22 eV, 7% of their mean size", "signs": "agree"}, "energy_over_that_at_4.5_Å_eV": {"rev-vdW-DF2": -0.79, "RPBE": -0.77, "BEEF-vdW": -0.88, "r²SCAN+rVV10": -0.82, "range": "0.11 eV, 13% of their mean size", "signs": "agree"}, "in_rev-vdW-DF2": {"move_off_the_site_Å": 2.1, "height_over_the_clean_face's_outermost_atoms_Å": 0.09, "nearest_neighbours_Å": {"Si": [1.72, 2.16], "Ti": [1.96]}, "bader_charge_e": -0.48, "largest_move_of_a_film_atom_Å": 0.2, "it_and_its_neighbours_Å": "H 0.00 0.00 0.09; Si 0.96 1.43 0.05; Ti -1.43 0.73 -1.03; Si -1.24 -1.77 0.05"}}, {"site_under_the_outermost_atoms_Å": 4.2, "the_guest_lies": "at the side of the vacancy, whose own cost these energies include", "formation_energy_eV": {"rev-vdW-DF2": 3.8, "RPBE": 3.78, "BEEF-vdW": 4.01, "r²SCAN+rVV10": 4.02, "range": "0.24 eV, 6% of their mean size", "signs": "agree"}, "energy_over_that_at_4.5_Å_eV": {"rev-vdW-DF2": 0.12, "RPBE": 0.08, "BEEF-vdW": 0.09, "r²SCAN+rVV10": 0.07, "range": "0.05 eV, of values near zero", "signs": "agree"}, "in_rev-vdW-DF2": {"move_off_the_site_Å": 1.86, "height_over_the_clean_face's_outermost_atoms_Å": -2.82, "nearest_neighbours_Å": {"Si": [1.71, 1.76], "Ti": [1.84]}, "bader_charge_e": -0.58, "largest_move_of_a_film_atom_Å": 0.18, "it_and_its_neighbours_Å": "H 0.00 0.00 -2.82; Si 0.11 -1.63 -2.29; Si -0.92 1.31 -3.56; Ti -0.09 0.67 -1.11"}}, {"site_under_the_outermost_atoms_Å": 4.5, "the_guest_lies": "at the side of the vacancy, whose own cost these energies include", "formation_energy_eV": {"rev-vdW-DF2": 3.69, "RPBE": 3.71, "BEEF-vdW": 3.92, "r²SCAN+rVV10": 3.95, "range": "0.26 eV, 7% of their mean size", "signs": "agree"}, "in_rev-vdW-DF2": {"move_off_the_site_Å": 1.94, "height_over_the_clean_face's_outermost_atoms_Å": -3.28, "nearest_neighbours_Å": {"Si": [1.84, 1.85], "Ti": [1.9, 2.03]}, "bader_charge_e": -0.48, "largest_move_of_a_film_atom_Å": 0.16, "it_and_its_neighbours_Å": "H 0.00 0.00 -3.28; Si 1.33 1.26 -3.09; Si -0.71 -1.70 -3.09; Ti -0.17 0.11 -1.40; Ti -1.50 1.03 -4.19"}}], "doubts": ["Some of these results are doubtful; see the notes after them."], "notes_on_the_results": {"doubts": ["The state at 1.0 Å isn't the lowest that was found. A structure with the guest over 2.4 Å from the site lies 0.68 eV lower, in rev-vdW-DF2 on the structures' mesh, and such structures weren't sought for themselves.", "The state at 1.3 Å isn't the lowest that was found. A structure with the guest over 2.4 Å from the site lies 0.22 eV lower, in rev-vdW-DF2 on the structures' mesh, and such structures weren't sought for themselves."]}, "run_times": ["rev-vdW-DF2 single points on a crystal at several volumes in VASP, 2 runs (2 to 6 atoms): 539 to 1,139 s each on 16 vCPUs (AMD EPYC).", "RPBE single points on a crystal at several volumes in VASP, 2 runs (2 to 6 atoms): 63 to 303 s each on 16 vCPUs (AMD EPYC, Intel Xeon).", "BEEF-vdW single points on a crystal at several volumes in VASP, 2 runs (2 to 6 atoms): 542 to 1,017 s each on 16 vCPUs (AMD EPYC).", "r²SCAN+rVV10 single points on a crystal at several volumes in VASP, 2 runs (2 to 6 atoms): 160 to 1,072 s each on 16 vCPUs (AMD EPYC).", "a search with the learned potential PET-MAD, 5 runs (72 atoms): 45 to 148 s each on 16 vCPUs (AMD EPYC).", "rev-vdW-DF2 relaxation of a slab in VASP, with the learned potential PET-MAD choosing the steps, 11 runs (72 atoms): 358 to 910 s each on 16 vCPUs (AMD EPYC, Intel Xeon).", "rev-vdW-DF2 single point on a slab in VASP, with Bader's charges by critic2, 6 runs (72 atoms): 747 to 1,325 s each on 16 vCPUs (AMD EPYC, Intel Xeon).", "RPBE, BEEF-vdW and r²SCAN+rVV10 single points on a slab in VASP, 5 runs (72 atoms): 4,184 to 5,126 s each on 16 vCPUs (AMD EPYC, Intel Xeon).", "rev-vdW-DF2 test for spin in VASP, 5 runs (72 atoms): 844 to 1,619 s each on 16 vCPUs (AMD EPYC, Intel Xeon).", "rev-vdW-DF2 relaxation of a molecule, and its single points in four functionals, in VASP (2 atoms): 132 s on 16 vCPUs (AMD EPYC)."]}